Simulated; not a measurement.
{"material": "amorphous SiO₂/largely crystalline HfO₂ with an oxide layer of 75% Lu and 25% Dy", "family": "dipole layers between amorphous silica and largely crystalline hafnia", "design": {"dopant": "Dy", "codopant": "Lu", "share": 75}, "added_cations_1e14_per_cm2": {"Dy": 1.81, "Lu": 5.44}, "method": "Learned potentials made this structure. NEP89 quenched the two films, and PET-MAD relaxed them, and then, with every mass set to 25 u, melted the middle of the stack at 5000 K, held it at 3200 K for 4.5 ps, cooled it to 1400 K in 9 ps and then to 100 K, and relaxed it. r²SCAN in our DFT code at 500 eV (PAW, Γ point, dipole correction) then relaxed it for up to 12 steps, towards 0.12 eV/Å. Atoms tagged 0 stayed where the potentials put them, and those tagged 2 moved as one body. The undoped stacks' and crystalline oxides' values were calculated beforehand in our DFT code, with the same PAW files. A threshold shift is the vacuum step of a blank, which is the same stack with a layer of HfO₂, less this stack's. The learned potential is poor for open 4f shells, so it melted Y in place of Dy, and only the DFT relaxation tells the two apart. There Dy is trivalent, with its 4f electrons held in the core, so their levels are left out of the gap.", "check_against_measurements": "This method missed its check: for six elements, differences between mean shifts were 0.32 V off, where 0.25 was allowed and predicting no change gives 0.44. That supports a large change's direction, and not its size. The other quantities are unchecked. Measured with Dy alone, in other stacks: about −0.25 V from a 1 nm cap, of which an unknown share reached the interface (Van Elshocht et al., Journal of Vacuum Science and Technology B 27, 209, 2009). No measured shift was compared for Lu.", "limits": "There is no silicon channel, gate metal or fixed charge, and the layer was put at the interface by hand. The potentials have no explicit long-range electrostatics. PET-MAD's energies favour large dipoles more than r²SCAN's do, so it probably exaggerates differences between layers. The slab's free faces can set its gap. The melt's height is fixed by an assumed volume for each oxide, which the added thickness mostly repeats.", "note": "This is one small glass. Its step scatters from glass to glass by 0.6 to 1.2 V, depending on the layer, so only the mean of many is a prediction. A state's shares are as our DFT code divides it among the atoms, and another division would give other shares.", "caution": "Some of these results are doubtful; see the notes after them.", "zero_of_the_shifts": "The blank only adds HfO₂ to HfO₂, which should shift nothing, yet its vacuum step lies 0.26 ± 0.05 V from that of the stack with no layer, for an unknown cause. So the zero of these shifts is unsure by about that much, and those from the blank were mostly more negative than the measured ones.", "threshold_shift_of_all_cells_V": {"mean": -0.384, "standard_error": 0.072, "cells": 127, "mean_from_the_stack_with_no_layer": -0.117}, "r2SCAN": {"vacuum_step_hafnia_less_silica_eV": -1.533, "slab_gap_eV": 3.991, "highest_filled_state_shares": {"O": 0.92, "Si": 0.02, "Hf": 0.02, "Dy": 0.0, "Lu": 0.04}, "lowest_empty_state_shares": {"O": 0.4, "Si": 0.0, "Hf": 0.6, "Dy": 0.0, "Lu": 0.0}, "threshold_shift_V": 0.118, "largest_force_left_eV_per_angstrom": 0.108, "dopants": {"Dy": {"effective_coordination_number": 5.05, "oxygen_bond_angstrom": 2.263, "share_of_its_oxygens_on_Si": 0.4, "share_of_its_oxygens_on_Hf": 0.5}, "Lu": {"effective_coordination_number": 5.13, "oxygen_bond_angstrom": 2.186, "share_of_its_oxygens_on_Si": 0.63, "share_of_its_oxygens_on_Hf": 0.52}}, "Si_O_Si_bridges": 38, "oxygens_on_one_Si": 20, "O_O_bonds": 0}, "structure_from_the_learned_potentials": {"cell_angstrom": [10.5, 10.5, 29.0], "elements": "O O O O O Si Si O Si Si Si O Si Si O O O Si O Si Si O O Si Si Si O O O O O Si O O O O O O O O Si O O O Si O O O O O O O O Si O O O Si Si O Si Si Si O Si O Si O O O O O Hf O O O Hf O Hf O O O O O O O Hf O O O Hf Hf O O O O Hf O O O O O O Hf Hf O Hf O Hf O O Hf O O Hf Hf O O Hf O Hf O Hf O Hf O Hf O O Hf O Hf O O Hf O O O O O O O Hf Hf Dy O O Lu O O O O Lu Lu Lu O Lu O O Lu O Dy O O", "tags": "10101100000011110010110100110001001100111010000101011100101101001011011021122222121211221221222121211111111222211122211221121112221212122121121111111111111111111111", "positions_angstrom": [[10.379, 8.031, 11.543], [6.463, 9.793, 5.4], [5.619, 1.738, 13.435], [7.145, 3.904, 5.78], [4.029, 4.011, 13.586], [9.41, 0.806, 9.196], [5.062, 9.721, 6.238], [4.737, 3.018, 6.324], [2.286, 0.317, 6.317], [1.471, 7.931, 7.586], [6.609, 5.971, 8.673], [3.157, 4.156, 8.054], [2.58, 0.155, 16.156], [0.109, 2.962, 14.645], [1.228, 8.125, 9.191], [1.398, 7.91, 17.49], [5.326, 6.929, 8.298], [5.747, 4.28, 6.515], [9.629, 5.824, 12.802], [3.699, 2.698, 7.513], [0.703, 8.95, 10.481], [4.927, 3.037, 11.272], [3.79, 0.089, 5.681], [5.316, 3.194, 12.897], [8.681, 3.822, 6.348], [6.807, 9.943, 8.667], [10.158, 10.113, 10.014], [4.3, 8.308, 10.937], [4.597, 8.189, 6.128], [6.177, 4.528, 8.066], [0.676, 4.201, 8.692], [4.024, 2.065, 10.294], [8.748, 3.639, 7.968], [8.982, 10.395, 5.46], [9.102, 3.557, 14.794], [6.522, 6.355, 10.287], [1.889, 9.407, 7.029], [8.011, 6.479, 7.952], [9.798, 2.208, 9.888], [7.755, 0.66, 9.216], [2.16, 4.157, 9.403], [4.516, 2.015, 8.732], [4.008, 9.736, 13.148], [9.978, 0.842, 7.677], [9.97, 1.032, 6.061], [5.452, 10.163, 7.777], [8.366, 7.775, 5.637], [2.519, 2.721, 10.178], [2.732, 6.909, 7.334], [1.975, 9.523, 11.322], [0.962, 0.732, 5.453], [1.344, 7.116, 13.586], [4.032, 0.531, 10.818], [10.313, 7.246, 12.998], [9.45, 2.54, 5.701], [2.49, 1.681, 7.191], [6.356, 7.513, 12.381], [7.912, 9.303, 5.978], [5.816, 7.481, 13.982], [6.595, 8.981, 9.975], [9.066, 6.73, 6.692], [5.844, 7.852, 10.845], [4.341, 6.862, 6.989], [4.889, 5.607, 6.084], [3.577, 9.68, 11.619], [9.337, 5.275, 6.01], [9.694, 3.718, 9.267], [6.812, 6.361, 14.676], [0.046, 7.358, 7.022], [2.336, 5.254, 10.568], [3.292, 1.468, 15.533], [7.828, 9.237, 7.612], [9.578, 9.419, 22.06], [1.612, 2.502, 19.232], [6.828, 2.181, 19.125], [0.191, 0.669, 21.781], [6.909, 7.669, 23.151], [5.758, 2.419, 23.591], [4.318, 2.417, 22.071], [2.95, 9.41, 23.533], [8.82, 5.953, 16.062], [0.506, 5.919, 23.597], [6.83, 9.536, 19.302], [5.758, 5.922, 23.591], [9.287, 5.932, 19.932], [9.309, 2.444, 19.937], [6.91, 4.17, 23.157], [2.949, 5.914, 23.545], [4.003, 2.435, 20.046], [0.191, 4.167, 21.784], [9.575, 2.419, 22.063], [2.645, 7.619, 19.311], [2.913, 0.667, 21.586], [5.438, 4.167, 21.775], [2.95, 2.41, 23.55], [6.166, 0.495, 16.775], [9.577, 5.919, 22.059], [4.013, 3.912, 17.701], [0.506, 2.416, 23.6], [4.073, 7.635, 17.891], [6.881, 4.324, 17.698], [1.649, 9.716, 15.182], [6.681, 4.149, 13.11], [7.46, 4.472, 15.29], [8.118, 7.807, 15.942], [9.607, 4.079, 18.0], [0.021, 9.342, 18.103], [5.44, 7.665, 21.765], [4.321, 5.915, 22.07], [2.916, 7.655, 21.585], [8.197, 2.423, 23.529], [7.969, 7.648, 19.442], [6.817, 6.007, 19.66], [3.829, 9.557, 16.257], [1.658, 7.664, 23.17], [1.656, 4.164, 23.176], [8.166, 4.169, 21.572], [1.543, 9.416, 19.555], [8.127, 4.297, 19.407], [8.166, 0.673, 21.571], [6.907, 0.67, 23.154], [9.298, 7.66, 17.919], [2.798, 0.678, 19.487], [8.197, 9.42, 23.521], [5.611, 2.388, 17.525], [5.952, 3.21, 15.717], [8.051, 0.669, 19.523], [2.914, 4.157, 21.592], [0.507, 9.417, 23.598], [4.323, 9.415, 22.063], [9.457, 0.7, 18.046], [1.658, 0.665, 23.172], [1.683, 5.733, 19.086], [0.194, 7.67, 21.776], [2.95, 4.136, 19.491], [5.758, 9.419, 23.584], [8.198, 5.923, 23.523], [4.079, 9.408, 19.817], [8.168, 7.667, 21.569], [9.349, 9.364, 19.89], [4.088, 5.85, 19.901], [5.436, 0.669, 21.769], [0.054, 2.357, 18.052], [5.221, 9.487, 17.971], [0.261, 5.9, 17.341], [6.694, 7.726, 17.474], [0.794, 2.929, 16.203], [5.182, 0.206, 14.688], [10.437, 1.495, 14.057], [9.348, 8.145, 13.968], [2.114, 5.633, 16.002], [6.421, 8.796, 14.753], [10.259, 10.023, 14.456], [7.874, 5.4, 11.862], [2.654, 7.653, 15.483], [4.212, 0.844, 18.137], [5.411, 5.91, 18.139], [1.606, 0.441, 17.479], [8.903, 4.636, 10.305], [2.937, 3.686, 15.535], [9.382, 9.426, 16.217], [2.388, 5.293, 12.7], [4.284, 7.052, 14.19], [1.292, 3.819, 13.905]]}, "structure_after_r2SCAN": {"cell_angstrom": [10.5, 10.5, 29.0], "elements": "O O O O O Si Si O Si Si Si O Si Si O O O Si O Si Si O O Si Si Si O O O O O Si O O O O O O O O Si O O O Si O O O O O O O O Si O O O Si Si O Si Si Si O Si O Si O O O O O Hf O O O Hf O Hf O O O O O O O Hf O O O Hf Hf O O O O Hf O O O O O O Hf Hf O Hf O Hf O O Hf O O Hf Hf O O Hf O Hf O Hf O Hf O Hf O O Hf O Hf O O Hf O O O O O O O Hf Hf Dy O O Lu O O O O Lu Lu Lu O Lu O O Lu O Dy O O", "tags": "10101100000011110010110100110001001100111010000101011100101101001011011021122222121211221221222121211111111222211122211221121112221212122121121111111111111111111111", "positions_angstrom": [[10.35, 8.068, 11.443], [6.463, 9.793, 5.4], [5.677, 1.681, 13.074], [7.145, 3.904, 5.78], [4.077, 3.988, 13.428], [9.404, 0.834, 9.192], [5.062, 9.721, 6.238], [4.737, 3.018, 6.324], [2.286, 0.317, 6.317], [1.471, 7.931, 7.586], [6.609, 5.971, 8.673], [3.157, 4.156, 8.054], [2.663, 0.175, 15.814], [0.145, 2.911, 14.334], [1.266, 8.143, 9.183], [1.446, 7.886, 17.138], [5.326, 6.929, 8.298], [5.747, 4.28, 6.515], [9.755, 5.728, 12.617], [3.699, 2.698, 7.513], [0.724, 8.988, 10.436], [4.931, 3.127, 11.111], [3.79, 0.089, 5.681], [5.347, 3.185, 12.714], [8.681, 3.822, 6.348], [6.807, 9.943, 8.667], [10.196, 10.164, 9.998], [4.301, 8.321, 10.876], [4.597, 8.189, 6.128], [6.177, 4.528, 8.066], [0.676, 4.201, 8.692], [3.996, 2.084, 10.264], [8.748, 3.639, 7.968], [8.982, 10.395, 5.46], [9.149, 3.491, 14.575], [6.508, 6.344, 10.266], [1.889, 9.407, 7.029], [8.011, 6.479, 7.952], [9.782, 2.232, 9.898], [7.757, 0.66, 9.214], [2.162, 4.168, 9.394], [4.516, 2.015, 8.732], [4.079, 9.727, 13.086], [9.978, 0.842, 7.677], [9.97, 1.032, 6.061], [5.452, 10.163, 7.777], [8.366, 7.775, 5.637], [2.49, 2.725, 10.154], [2.732, 6.909, 7.334], [1.969, 9.528, 11.346], [0.962, 0.732, 5.453], [1.254, 7.251, 13.503], [4.0, 0.555, 10.789], [10.26, 7.204, 12.842], [9.45, 2.54, 5.701], [2.49, 1.681, 7.191], [6.376, 7.47, 12.319], [7.912, 9.303, 5.978], [5.771, 7.403, 13.878], [6.621, 8.972, 9.967], [9.066, 6.73, 6.692], [5.841, 7.844, 10.806], [4.341, 6.862, 6.989], [4.889, 5.607, 6.084], [3.594, 9.691, 11.578], [9.337, 5.275, 6.01], [9.698, 3.73, 9.254], [6.653, 6.26, 14.671], [0.046, 7.358, 7.022], [2.366, 5.291, 10.525], [3.409, 1.475, 15.222], [7.828, 9.237, 7.612], [9.681, 9.411, 21.612], [1.73, 2.497, 18.841], [7.005, 2.33, 18.752], [0.294, 0.661, 21.333], [7.012, 7.66, 22.703], [5.861, 2.411, 23.142], [4.421, 2.409, 21.623], [3.053, 9.402, 23.085], [8.941, 5.982, 15.643], [0.609, 5.911, 23.148], [6.886, 9.533, 19.038], [5.861, 5.914, 23.142], [9.39, 5.933, 19.478], [9.446, 2.402, 19.514], [7.013, 4.161, 22.708], [3.052, 5.905, 23.096], [4.179, 2.467, 19.572], [0.294, 4.159, 21.336], [9.678, 2.411, 21.615], [2.712, 7.592, 18.9], [3.016, 0.659, 21.137], [5.541, 4.159, 21.327], [3.052, 2.401, 23.101], [6.364, 0.417, 16.626], [9.68, 5.911, 21.611], [4.125, 3.954, 17.284], [0.609, 2.408, 23.152], [4.092, 7.561, 17.412], [7.032, 4.414, 17.176], [1.736, 9.755, 14.849], [6.699, 4.124, 12.989], [7.49, 4.37, 15.122], [8.22, 7.808, 15.614], [9.699, 4.05, 17.585], [0.079, 9.349, 17.683], [5.542, 7.657, 21.317], [4.424, 5.907, 21.622], [3.019, 7.647, 21.137], [8.3, 2.414, 23.08], [8.022, 7.624, 19.042], [6.904, 5.936, 19.238], [3.898, 9.582, 15.969], [1.761, 7.656, 22.722], [1.759, 4.156, 22.728], [8.269, 4.161, 21.123], [1.627, 9.413, 19.158], [8.215, 4.286, 18.967], [8.269, 0.665, 21.123], [7.01, 0.661, 22.706], [9.344, 7.679, 17.516], [2.846, 0.651, 19.068], [8.3, 9.411, 23.073], [5.635, 2.323, 17.281], [6.079, 2.9, 15.447], [8.099, 0.656, 19.069], [3.016, 4.148, 21.144], [0.61, 9.408, 23.15], [4.426, 9.407, 21.614], [9.498, 0.692, 17.595], [1.761, 0.657, 22.724], [1.762, 5.712, 18.694], [0.297, 7.661, 21.328], [3.039, 4.144, 19.072], [5.861, 9.411, 23.136], [8.301, 5.915, 23.075], [4.158, 9.338, 19.392], [8.271, 7.659, 21.121], [9.428, 9.39, 19.454], [4.187, 5.855, 19.47], [5.539, 0.661, 21.321], [0.133, 2.322, 17.695], [5.33, 9.4, 17.632], [0.308, 5.887, 16.947], [6.754, 7.748, 17.227], [0.886, 2.861, 15.859], [5.335, 0.28, 14.498], [10.468, 1.434, 13.753], [9.142, 8.07, 13.665], [2.15, 5.615, 15.635], [6.378, 8.733, 14.624], [10.41, 9.925, 13.93], [7.888, 5.413, 11.807], [2.703, 7.702, 15.261], [4.283, 0.8, 17.768], [5.492, 5.908, 17.686], [1.681, 0.456, 17.13], [8.886, 4.685, 10.232], [2.968, 3.646, 15.274], [9.585, 9.381, 15.774], [2.421, 5.392, 12.648], [4.224, 6.981, 13.893], [1.303, 3.782, 13.586]]}, "notes_on_the_results": {"known_limit": "Where our DFT code holds a lanthanide's 4f shell in the core, it uses pslibrary's PAW files with an added f projector. That projector was set by agreement with VASP, so a repeat in VASP isn't wholly independent. "}, "run_times": ["melt and quench of 2 cells with the learned potential PET-MAD, 64 runs (164 atoms): 2,667 to 5,602 s each on 4 vCPUs (AMD EPYC, Intel Xeon).", "r²SCAN relaxation in our DFT code, 127 runs (164 atoms): 112 to 2,844 s each on 16 vCPUs (AMD EPYC, Intel Xeon).", "HSE06 single point in our DFT code, 4 runs (164 atoms): 563 to 2,771 s each on 16 vCPUs (AMD EPYC, Intel Xeon)."]}